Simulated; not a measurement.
{"formula": "CoCl2·2H2O", "space_group": "C2/m", "property": "quasiparticle band gap", "method": {"name": "G₀W₀ from r²SCAN, without phonons or spin–orbit coupling, but for the values that name the coupling", "program": "VASP 6.6.1", "known_error": "In our tests on 16 magnetic insulators of 3d metals, G₀W₀ from r²SCAN missed the measured gap, mostly an optical one, by 0.35 eV on average and by 1.1 at worst, and was usually too narrow."}, "notes": ["The d orbitals of Co are filled as in the ground state, but neither r²SCAN nor G₀W₀ has a U.", "Whether the gap is direct is judged in the zone of the magnetic cell, which is twice as large as the crystal's primitive cell and folds its bands.", "Excitations within a partly filled d shell can absorb light far below this gap.", "VASP gives the quasiparticle levels, in the ground state's magnetic order, and our own scripts extrapolate them in k-points and basis and interpolate them between k-points.", "The remaining notes are on the crystal's structure and ground state.", "r²SCAN+U+rVV10 can choose the wrong magnetic order, or give one to a crystal that really has none."], "values": {"band_gap_eV": 4.39, "gap_type": "indirect, but nearly direct", "least_direct_gap_eV": 4.47, "numerical_error_eV": 0.17, "band_gap_with_spin_orbit_eV": 4.37, "band_gap_in_r²SCAN_eV": 1.74, "quasiparticle_weight_at_valence_top": 0.7, "quasiparticle_weight_at_conduction_bottom": 0.69}, "structure": {"cell": {"a": 7.231, "b": 8.457, "c": 3.51, "beta": 97.61}, "sites": [["Co", "2a", 0, 0, 0], ["O", "4g", 0, 0.2395, 0], ["H", "8j", 0.09, 0.3074, 0.1532], ["Cl", "4i", 0.2419, 0, 0.5619]], "relaxed_in": "r²SCAN+U+rVV10 (U = 2.3 eV on Co)", "starting_structure": "a measured one from the Crystallography Open Database"}, "ground_state": {"method": "r²SCAN+U+rVV10", "program": "our DFT code", "energy_above_hull_meV_per_atom": 2, "band_gap_eV": 3.42, "magnetic_order": "antiferromagnetic"}, "notes_on_the_results": {"notes": ["By their charge within the atoms' spheres, the states at the top are 82% Co d, and those at the bottom 83% Co d. In these runs r²SCAN's own gap is 1.74 eV. The electrons' permittivity ε∞, in the RPA on r²SCAN's orbitals, is 2.8 on the finest mesh. The quasiparticles' weights Z are 0.70 at the top and 0.69 at the bottom.", "Convergence: meshes of 3 and 16 k-points, with the screening and the empty bands cut off at 100 eV, put the two edge states 4.84 eV apart. Extrapolating the mesh changes that by 0.00 eV, and extrapolating the basis by −0.46 eV. These steps are numerical, and only their sum is G₀W₀'s gap. The basis's effect was found by G₀W₀ from r²SCAN+U on a coarse mesh, in the chemical cell with parallel spins, with cutoffs of up to 400 eV, and carried to these states by a fit on their orbitals. The gap's numerical error is about ±0.17 eV, mostly from the basis.", "With spin–orbit coupling and the spins along c, the gap is 4.37 eV. The shifts are those of like states in self-consistent r²SCAN+U, at the edges' k-points and others near them in energy. That run has a U of 4 eV, starts from the collinear filling of the d orbitals, and tries no other.", "The basis's effect was found from orbitals whose gap on the coarse mesh is 4.1 eV, far from r²SCAN's. In our tests on three fluorides of Cu and Cr with such a difference, that effect was wrong by up to 0.6 eV, in either direction. The numerical error allows only 0.15 eV for this."]}, "run_times": {"this_property": ["Our DFT code, r²SCAN+U+rVV10 single point with band energies (18 atoms, 192 k-points, bands at 3 k-points, spin-polarised): 15 s on 16 vCPUs (Intel Xeon)."]}}